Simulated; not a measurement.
{"formula": "La3Co3Ag", "space_group": "P6_3/m", "property": "relaxed structure and formation energy", "method": {"name": "r²SCAN", "program": "dft", "known_error": "On magnetic metals in our tests, it missed measured formation enthalpies by 0.08 eV per atom and volumes by 2% on average. Its competing phases and elements may have used any of our builds. Put on one zero, their energies agreed within 0.13 meV per atom in nine of ten, but about one magnetic run in fifty ended in another state."}, "notes": ["A learned potential took the relaxation's first steps, and DFT finished it. No distortion of lower symmetry was looked for, except any that an order of spins or orbitals brings, so the crystal may be unstable against one.", "The hull is built from a list of measured and predicted phases of these elements, in the same method. Most of those were relaxed by a learned potential and then loosely by DFT, which in a few left the potential's cell as it was.", "In our tests the cohesive energies of 22 transition metals missed by 0.4 eV per atom on average, and a compound carries its elements' errors in proportion.", "The states at the Fermi level are averaged over about 0.1 eV.", "The formation energy is relative to double hcp La, ferromagnetic fcc Co (lower in r²SCAN than its usual form) and fcc Ag.", "Our list of phases has no other structure of this formula, so none was compared.", "r²SCAN puts the magnetic metals Cr, Fe and Co too low in energy beside many of their compounds, so one that has been made can seem unstable, most of all where that element is among its competing phases. In our tests, the formation energies of CoSb, Co₂P, Zr₂Co, HfCo₂, FeGe, FeSi and Cr₃Si lay about 0.1 to 0.2 eV per atom above measured ones, but those of Pt's alloys with Cr or Fe (CrPt₃, FePt, FePt₃ and Fe₃Pt) lay about as far below.", "r²SCAN can give a metal moments that are too large, or that the real one lacks, and can choose the wrong order."], "caution": "Some of these results are doubtful; see the notes after them.", "values": {"formation_energy_eV_per_atom": 0.008, "energy_above_hull_meV_per_atom": 125, "cohesive_energy_eV_per_atom": 4.11, "band_gap_eV": 0.0, "states_at_fermi_level_per_eV_per_atom": 0.85, "unenhanced_sommerfeld_coefficient_mJ_per_K2_per_mol_of_atoms": 2.01, "density_g_per_cm3": 7.03, "volume_Å3_per_atom": 23.68, "magnetic_order": "antiferromagnetic", "kind_of_order_is_decided_in_this_method": true, "net_moment_μB_per_formula_unit": 0.0, "dimensions_of_bonding": 3, "is_polar": false, "nearest_neighbours_Å": {"Co–Co": 2.35, "La–Co": 2.77, "La–Ag": 3.38}, "neighbours": {"La": "4 Co (1 at 2.77, 2 at 2.92 and 1 at 3.01 Å), 3 Ag (2 at 3.38 and 1 at 3.57 Å) and 6 La (2 at 3.76 and 4 at 3.96 Å)", "Co": "6 Co (2 at 2.35 and 4 at 2.55 Å) and 4 La (1 at 2.77, 2 at 2.92 and 1 at 3.01 Å)", "Ag": "9 La (6 at 3.38 and 3 at 3.57 Å)"}, "lowest_mixture_of_other_formulas": [{"formula": "LaCo", "space_group": "P6_3/mmc", "share_of_atoms": 0.429, "formation_energy_eV_per_atom": -0.07, "structure_is_from": "our own calculations"}, {"formula": "LaCo3", "space_group": "R-3m", "share_of_atoms": 0.286, "formation_energy_eV_per_atom": -0.036, "structure_is_from": "Alexandria"}, {"formula": "LaAg", "space_group": "Pnma", "share_of_atoms": 0.286, "formation_energy_eV_per_atom": -0.268, "structure_is_by_analogy": true}], "energy_above_that_mixture_meV_per_atom": 125}, "structure": {"cell": {"a": 9.421, "c": 4.312}, "sites": [["La", "6h", 0.3809, 0.067, 0.25], ["Co", "6h", 0.013, 0.8632, 0.25], ["Ag", "2c", "1/3", "2/3", 0.25]], "relaxed_in": "r²SCAN", "before_relaxation": {"source": "a calculated one from the Alexandria database", "space_group": "P6_3/m", "cell": {"a": 9.702, "c": 4.021}, "sites": [["La", "6h", 0.3737, 0.0675, 0.25], ["Co", "6h", 0.0151, 0.8588, 0.25], ["Ag", "2c", "1/3", "2/3", 0.25]]}}, "notes_on_the_results": {"notes": ["In its magnetic order, a distortion strains the crystal by up to 0.9% and shifts atoms by up to 0.03 Å, which is averaged out in the structure that is given."]}, "run_times": {"relaxation_and_ground_state": ["The learned potential PET-OMat, first guess at the structure, which DFT may not use (14 atoms): 10 s on 4 vCPUs (AMD EPYC).", "r²SCAN single point, 2 runs (14 atoms): 11 s (225 k-points, light settings) and 33 s (54 k-points, spin-polarised) on 4 vCPUs.", "r²SCAN single point, 19 runs (spin-polarised): from 9 s (14 atoms, 225 k-points, light settings) to 7.5 min (28 atoms, 216 k-points) on 16 vCPUs, summing to 26 min.", "r²SCAN relaxation, 3 runs (spin-polarised): from 38 s (14 atoms, 144 k-points, 10 steps) to 3.4 min (28 atoms, 216 k-points, 7 steps) on 16 vCPUs (Intel Xeon), summing to 7.0 min.", "r²SCAN single point, with its SCF unconverged (28 atoms, 180 k-points, spin-polarised, light settings): 23 min on 16 vCPUs (Intel Xeon).", "r²SCAN single point (28 atoms, 180 k-points, spin-polarised, light settings): 13 min on 32 vCPUs (AMD EPYC).", "r²SCAN single point (14 atoms, 225 k-points, spin-polarised, light settings): 12 min on 16 vCPUs (Intel Xeon).", "r²SCAN single point with band energies (28 atoms, 216 k-points, bands at 124 k-points, spin-polarised): 6.0 min on 16 vCPUs (Intel Xeon).", "Together these used 27 vCPU-hours."]}}